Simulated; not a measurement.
{"formula": "Rb3TaPoSe3", "space_group": "R3m", "property": "orbital make-up of the electronic states", "method": {"name": "r²SCAN+rVV10, with Löwdin's projections of the states", "program": "our DFT code", "known_error": "In our tests on 61 crystals, our DFT code and VASP agreed within 0.05 eV on a centre and 1 point on a share nine times in ten, but another choice of orbitals often changes a share by 10 to 60% of itself, and typically moves a centre by 0.1 eV, or by 0.3 for an early metal's d and 0.7 for a metal's p."}, "notes": ["Our DFT code projects the states on free atoms' orbitals, made orthogonal by Löwdin's method, and our own script averages over energy, so counts and shares are approximate.", "A shell's centre is the mean energy of the middle 80% of its filled states, over all its element's atoms, and its marks are the means around their 10% and 90% points. Its count includes its share of the bonds, so a formally empty shell has one too.", "Energies are from the valence-band top, and states are counted down to −17 eV. A shell may have gaps between its marks, so its centre is a mean and needn't be a level. Weight in a distant band can pull a mark far out, and the centre too.", "The shares of the highest filled and the lowest empty state are means over any states that are degenerate with them. Those within 0.3 eV can differ, since a flatter band nearby can outweigh that state.", "The rest of the states lies in shells that aren't named, such as most elements' outer s, or in no orbital, as between the atoms. Most metals' empty p shells aren't projected on, so their neighbours' counts and shares take in part of that weight.", "These states are calculated without spin–orbit coupling, which would split Po 6p, Rb 4p, Se 4p and Ta 5d.", "The remaining notes are on the crystal's structure and ground state.", "Nearly all the compounds of Po from which the hull is built are copies of like elements' compounds, so a missing competing phase is likelier than usual.", "Without spin–orbit coupling, the gap in r²SCAN+rVV10 of a compound of Pb, Bi or Po can be far wider than the real one, as it is in PbTe and Bi₂Te₃.", "With spin–orbit coupling a gap in r²SCAN+rVV10 is usually too narrow, so it needn't be nearer the real one than the gap without."], "values": {"filled_shells": {"Rb 4p": {"electrons_per_atom": 6.0, "centre_eV": -10.53, "lower_mark_eV": -10.8, "upper_mark_eV": -10.3}, "Ta 5d": {"electrons_per_atom": 3.7, "centre_eV": null, "lower_mark_eV": null, "upper_mark_eV": -1.2}, "Po 6p": {"electrons_per_atom": 4.9, "centre_eV": -0.81, "lower_mark_eV": -2.2, "upper_mark_eV": -0.1}, "Se 4p": {"electrons_per_atom": 4.8, "centre_eV": -1.45, "lower_mark_eV": -2.5, "upper_mark_eV": -0.3}}, "shares_within_0.3_eV_of_the_valence_band_top_percent": {"Po 6p": 54, "Se 4p": 40, "Ta 5d": 2, "the rest": 4}, "shares_within_0.3_eV_of_the_conduction_band_bottom_percent": {"Ta 5d": 62, "Se 4p": 16, "Po 6p": 3, "the rest": 20}, "shares_of_the_highest_filled_state_percent": {"Po 6p": 55, "Se 4p": 40, "Ta 5d": 1, "the rest": 5}, "shares_of_the_lowest_empty_state_percent": {"Ta 5d": 65, "Se 4p": 13, "the rest": 22}}, "structure": {"cell": {"a": 11.247, "c": 8.173}, "sites": [["Rb", "9b", 0.1478, 0.8522, 0], ["Ta", "3a", 0, 0, 0.6233], ["Po", "3a", 0, 0, 0.286], ["Se", "9b", 0.218, 0.782, 0.3899]], "relaxed_in": "r²SCAN+rVV10", "starting_structure": "a guess, made by putting other elements into another crystal's structure, with its cell estimated from like compounds, by learned potentials and a fit to DFT's volumes"}, "ground_state": {"method": "r²SCAN+rVV10", "program": "our DFT code", "energy_above_hull_meV_per_atom": 37, "magnetic_order": "none"}, "notes_on_the_results": {"notes": ["Part of Ta 5d lies far down, among the s bands, which pull its lower mark down to −6.4 eV, and can pull its centre too, which comes out at −1.91 eV, so neither is given as a value.", "The highest energy at which Rb 4p holds most of the states is −10.24 eV, and the next band begins 7.15 eV above that."]}, "run_times": {"this_property": ["Our DFT code, r²SCAN+rVV10 single point with density of states (8 atoms, 4×4×4 k-mesh, 9×9×9 k-mesh for the density of states): 35 s on 16 vCPUs (Intel Xeon)."]}}